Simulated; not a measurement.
{"material": "amorphous SiO₂/largely crystalline HfO₂ with an oxide layer of 75% Li and 25% W", "family": "dipole layers between amorphous silica and largely crystalline hafnia", "design": {"dopant": "Li", "codopant": "W", "share": 25}, "added_cations_1e14_per_cm2": {"Li": 5.44, "W": 1.81}, "method": "Learned potentials made this structure. NEP89 quenched the two films, and PET-MAD relaxed them, and then, with every mass set to 25 u, melted the middle of the stack at 5000 K, held it at 3200 K for 4.5 ps, cooled it to 1400 K in 9 ps and then to 100 K, and relaxed it. r²SCAN at 500 eV (PAW, Γ point, dipole correction) then relaxed it for up to 12 steps, towards 0.12 eV/Å. Atoms tagged 0 stayed where the potentials put them, and those tagged 2 moved as one body. The undoped stacks' and crystalline oxides' values were calculated beforehand in the DFT code, with the same PAW files. A threshold shift is the vacuum step of a blank, which is the same stack with a layer of HfO₂, less this stack's.", "check_against_measurements": "This method missed its check: for six elements, differences between mean shifts were 0.32 V off, where 0.25 was allowed and predicting no change gives 0.44. That supports a large change's direction, and not its size. The other quantities are unchecked. No measured shift was compared for Li. No measured shift was compared for W.", "limits": "There is no silicon channel, gate metal or fixed charge, and the layer was put at the interface by hand. The potentials have no explicit long-range electrostatics. PET-MAD's energies favour large dipoles more than r²SCAN's do, so it probably exaggerates differences between layers. The slab's free faces can set its gap. The melt's height is fixed by an assumed volume for each oxide, which the added thickness mostly repeats.", "note": "This is one small glass. Its step scatters from glass to glass by 0.6 to 1.2 V, depending on the layer, so only the mean of many is a prediction. A state's shares are as the DFT code divides it among the atoms, and another division would give other shares.", "zero_of_the_shifts": "The blank only adds HfO₂ to HfO₂, which should shift nothing, yet its vacuum step lies 0.26 ± 0.05 V from that of the stack with no layer, for an unknown cause. So the zero of these shifts is unsure by about that much, and those from the blank were mostly more negative than the measured ones.", "threshold_shift_of_all_cells_V": {"mean": -0.741, "standard_error": 0.079, "cells": 127, "mean_from_the_stack_with_no_layer": -0.474}, "r2SCAN": {"vacuum_step_hafnia_less_silica_eV": -0.273, "slab_gap_eV": 3.495, "highest_filled_state_shares": {"Si": 0.02, "O": 0.94, "Hf": 0.02, "Li": 0.01, "W": 0.0}, "lowest_empty_state_shares": {"Si": 0.02, "O": 0.39, "Hf": 0.06, "Li": 0.0, "W": 0.52}, "threshold_shift_V": -0.994, "largest_force_left_eV_per_angstrom": 0.06, "dopants": {"Li": {"effective_coordination_number": 3.04, "oxygen_bond_angstrom": 1.947, "share_of_its_oxygens_on_Si": 0.5, "share_of_its_oxygens_on_Hf": 0.44}, "W": {"effective_coordination_number": 4.81, "oxygen_bond_angstrom": 1.862, "share_of_its_oxygens_on_Si": 0.55, "share_of_its_oxygens_on_Hf": 0.36}}, "Si_O_Si_bridges": 44, "oxygens_on_one_Si": 10, "O_O_bonds": 0}, "structure_from_the_learned_potentials": {"cell_angstrom": [10.5, 10.5, 28.0], "elements": "Si O Si O O O O O O Si O O Si O O O Si O O O Si O O O Si O O O O O Si O Si Si Si Si Si Si O O O O O Si Si O O O Si O O Si O Si Si O O Si O Si O O O O Si O O O O O Si O O O O Hf O O O O Hf O O Hf O Hf Hf O O O O O Hf O Hf O Hf O Hf Hf Hf O Hf O Hf O Hf O Hf O O Hf O O Hf O Hf O O O O O O Hf Hf Hf Hf O O O O Hf O O O O O O O O O Hf O O Li Li O O Li O Li Li W O O O W O Li O O", "tags": "11010110011110111000000011111010111100011100100100101001100110111001000112222112122212121111211211121212221122211211221112111221122222221111221211111111111111111", "positions_angstrom": [[7.949, 5.401, 12.832], [8.061, 1.956, 14.754], [9.562, 9.841, 6.357], [9.992, 8.801, 11.802], [8.583, 8.67, 5.748], [8.628, 1.918, 12.474], [2.641, 1.909, 11.734], [3.155, 3.699, 7.912], [9.185, 4.072, 5.652], [2.543, 5.99, 12.468], [3.154, 0.107, 9.966], [1.806, 9.846, 12.084], [7.467, 7.36, 9.494], [2.905, 9.26, 7.644], [4.032, 8.213, 9.783], [6.124, 3.238, 10.106], [2.841, 9.175, 9.266], [1.441, 1.63, 7.347], [7.373, 2.01, 5.831], [2.531, 6.176, 7.362], [7.741, 3.559, 6.283], [5.068, 5.57, 7.641], [2.299, 7.861, 5.421], [6.284, 1.317, 8.103], [3.005, 0.329, 11.587], [1.321, 3.074, 9.691], [7.751, 8.575, 10.535], [3.997, 6.581, 11.978], [5.256, 7.987, 13.824], [8.574, 0.166, 7.373], [4.469, 6.822, 10.453], [7.752, 3.458, 7.938], [3.228, 5.222, 15.402], [6.99, 2.444, 9.015], [7.423, 2.752, 11.398], [7.363, 1.006, 13.388], [7.122, 0.737, 6.846], [2.515, 6.272, 5.744], [0.587, 4.054, 7.367], [3.8, 9.818, 18.411], [6.357, 2.069, 12.476], [3.627, 5.63, 9.722], [2.121, 0.061, 5.443], [1.067, 1.28, 5.778], [8.406, 8.599, 12.029], [4.037, 5.784, 5.267], [10.129, 0.573, 5.444], [1.423, 8.603, 9.85], [3.575, 5.255, 8.196], [0.416, 9.106, 6.868], [7.805, 4.369, 11.521], [7.108, 8.424, 6.447], [9.021, 4.552, 13.678], [5.492, 5.781, 6.081], [1.964, 9.177, 6.318], [6.045, 6.684, 10.136], [6.159, 9.073, 18.479], [1.657, 3.068, 8.084], [7.347, 8.009, 8.007], [1.696, 3.147, 11.31], [8.398, 6.09, 9.391], [6.373, 9.893, 6.288], [2.45, 5.734, 14.05], [2.331, 4.57, 11.701], [1.026, 8.568, 11.454], [0.985, 2.749, 5.069], [1.237, 5.369, 5.196], [8.128, 1.981, 10.078], [6.233, 7.219, 5.815], [6.572, 4.59, 5.755], [0.334, 4.105, 5.766], [8.244, 7.015, 12.566], [9.447, 2.282, 17.303], [2.389, 8.185, 21.11], [0.626, 3.252, 22.925], [4.138, 7.072, 21.397], [5.884, 5.665, 20.911], [0.594, 1.565, 19.234], [6.483, 5.364, 13.524], [7.642, 0.445, 22.862], [5.734, 0.516, 18.76], [4.134, 3.256, 22.924], [0.633, 0.443, 22.868], [4.132, 1.821, 21.399], [0.098, 3.574, 15.287], [0.638, 7.069, 21.404], [9.331, 5.538, 18.838], [7.63, 3.254, 22.921], [9.478, 9.036, 18.698], [4.214, 6.857, 19.278], [4.173, 6.515, 15.854], [6.067, 6.782, 17.409], [9.381, 4.404, 22.498], [5.969, 1.75, 17.109], [5.949, 5.388, 18.818], [2.377, 0.408, 20.914], [9.304, 0.567, 18.598], [2.169, 4.876, 16.65], [7.546, 2.872, 16.685], [2.38, 4.404, 22.499], [2.383, 0.699, 18.658], [5.882, 2.936, 21.104], [0.531, 8.137, 17.797], [4.131, 5.695, 22.865], [0.628, 1.818, 21.396], [4.144, 8.504, 22.925], [7.794, 8.263, 17.543], [0.661, 6.869, 19.34], [5.883, 4.405, 22.493], [7.638, 8.504, 22.923], [5.889, 8.188, 21.102], [4.406, 8.121, 17.532], [0.62, 4.45, 18.627], [9.381, 5.664, 20.918], [2.537, 5.633, 18.659], [7.583, 1.392, 19.279], [9.391, 9.657, 22.494], [9.392, 8.186, 21.11], [9.542, 6.834, 17.272], [4.132, 1.664, 19.31], [7.854, 9.935, 12.842], [0.643, 8.501, 22.931], [7.738, 6.818, 19.292], [0.807, 3.165, 17.1], [6.184, 6.37, 15.26], [7.634, 1.82, 21.392], [5.891, 9.654, 22.494], [7.532, 7.735, 15.625], [4.227, 4.468, 18.43], [5.886, 0.412, 20.911], [7.629, 5.697, 22.87], [7.638, 7.071, 21.398], [4.135, 0.445, 22.867], [2.379, 2.932, 21.113], [9.387, 0.411, 20.907], [2.374, 5.66, 20.915], [7.73, 4.286, 18.472], [6.797, 4.538, 16.036], [2.422, 7.397, 17.564], [2.378, 1.985, 17.103], [0.632, 5.693, 22.875], [2.39, 9.654, 22.499], [8.094, 10.276, 17.114], [9.38, 2.939, 21.105], [5.49, 3.613, 13.886], [1.504, 0.152, 15.4], [0.218, 1.235, 14.264], [1.457, 7.113, 12.039], [6.637, 0.071, 16.019], [0.376, 3.098, 12.261], [4.18, 2.995, 16.875], [6.885, 4.996, 9.993], [9.893, 2.71, 13.8], [4.146, 3.956, 15.143], [4.292, 10.383, 12.456], [2.979, 9.69, 14.677], [4.678, 9.599, 14.207], [1.101, 10.036, 17.445], [9.375, 4.735, 8.812], [5.138, 9.339, 16.055], [6.081, 0.428, 14.32]]}, "structure_after_r2SCAN": {"cell_angstrom": [10.5, 10.5, 28.0], "elements": "Si O Si O O O O O O Si O O Si O O O Si O O O Si O O O Si O O O O O Si O Si Si Si Si Si Si O O O O O Si Si O O O Si O O Si O Si Si O O Si O Si O O O O Si O O O O O Si O O O O Hf O O O O Hf O O Hf O Hf Hf O O O O O Hf O Hf O Hf O Hf Hf Hf O Hf O Hf O Hf O Hf O O Hf O O Hf O Hf O O O O O O Hf Hf Hf Hf O O O O Hf O O O O O O O O O Hf O O Li Li O O Li O Li Li W O O O W O Li O O", "tags": "11010110011110111000000011111010111100011100100100101001100110111001000112222112122212121111211211121212221122211211221112111221122222221111221211111111111111111", "positions_angstrom": [[8.169, 5.35, 12.752], [8.278, 1.895, 14.695], [9.562, 9.841, 6.357], [10.096, 8.858, 11.764], [8.583, 8.67, 5.748], [8.797, 1.855, 12.401], [2.814, 1.953, 11.679], [3.155, 3.699, 7.912], [9.185, 4.072, 5.652], [2.604, 6.014, 12.456], [3.261, 0.118, 9.931], [1.931, 9.899, 12.061], [7.506, 7.357, 9.486], [2.905, 9.26, 7.644], [4.104, 8.208, 9.743], [6.218, 3.243, 10.136], [2.913, 9.185, 9.259], [1.441, 1.63, 7.347], [7.373, 2.01, 5.831], [2.531, 6.176, 7.362], [7.741, 3.559, 6.283], [5.068, 5.57, 7.641], [2.299, 7.861, 5.421], [6.284, 1.317, 8.103], [3.148, 0.362, 11.551], [1.352, 3.074, 9.692], [7.825, 8.559, 10.526], [4.061, 6.587, 11.962], [5.484, 7.975, 13.677], [8.574, 0.166, 7.373], [4.519, 6.821, 10.436], [7.752, 3.458, 7.938], [3.415, 5.186, 15.3], [7.015, 2.432, 9.017], [7.626, 2.716, 11.367], [7.527, 0.996, 13.335], [7.122, 0.737, 6.846], [2.515, 6.272, 5.744], [0.587, 4.054, 7.367], [4.04, 9.778, 18.241], [6.536, 2.102, 12.458], [3.652, 5.639, 9.716], [2.121, 0.061, 5.443], [1.067, 1.28, 5.778], [8.528, 8.576, 11.997], [4.037, 5.784, 5.267], [10.129, 0.573, 5.444], [1.502, 8.622, 9.851], [3.575, 5.255, 8.196], [0.416, 9.106, 6.868], [8.07, 4.322, 11.426], [7.108, 8.424, 6.447], [9.202, 4.498, 13.64], [5.492, 5.781, 6.081], [1.964, 9.177, 6.318], [6.097, 6.673, 10.135], [6.383, 8.991, 18.38], [1.657, 3.068, 8.084], [7.347, 8.009, 8.007], [1.798, 3.152, 11.298], [8.438, 6.094, 9.357], [6.373, 9.893, 6.288], [2.537, 5.754, 14.038], [2.356, 4.609, 11.674], [1.133, 8.619, 11.455], [0.985, 2.749, 5.069], [1.237, 5.369, 5.196], [8.198, 1.92, 10.008], [6.233, 7.219, 5.815], [6.572, 4.59, 5.755], [0.334, 4.105, 5.766], [8.453, 6.971, 12.495], [9.684, 2.2, 17.197], [2.653, 8.121, 20.988], [0.89, 3.188, 22.803], [4.402, 7.008, 21.274], [6.148, 5.601, 20.788], [0.856, 1.549, 19.103], [6.681, 5.298, 13.395], [7.906, 0.381, 22.739], [5.999, 0.441, 18.646], [4.398, 3.192, 22.801], [0.897, 0.379, 22.745], [4.396, 1.757, 21.276], [0.293, 3.534, 15.245], [0.902, 7.005, 21.281], [9.583, 5.495, 18.722], [7.894, 3.191, 22.798], [9.695, 8.95, 18.568], [4.475, 6.805, 19.153], [4.394, 6.454, 15.743], [6.311, 6.727, 17.278], [9.644, 4.34, 22.376], [6.192, 1.705, 17.005], [6.189, 5.349, 18.701], [2.64, 0.344, 20.791], [9.574, 0.478, 18.475], [2.41, 4.805, 16.574], [7.764, 2.835, 16.662], [2.644, 4.34, 22.376], [2.649, 0.654, 18.55], [6.146, 2.872, 20.981], [0.752, 8.068, 17.649], [4.395, 5.632, 22.742], [0.892, 1.754, 21.274], [4.408, 8.44, 22.802], [8.013, 8.198, 17.403], [0.896, 6.835, 19.211], [6.147, 4.342, 22.37], [7.902, 8.44, 22.8], [6.153, 8.124, 20.979], [4.639, 8.066, 17.408], [0.857, 4.4, 18.539], [9.645, 5.6, 20.795], [2.781, 5.582, 18.542], [7.85, 1.338, 19.148], [9.655, 9.593, 22.372], [9.656, 8.122, 20.987], [9.78, 6.758, 17.138], [4.398, 1.596, 19.194], [7.97, 9.904, 12.817], [0.907, 8.437, 22.808], [7.984, 6.762, 19.169], [1.038, 3.079, 17.049], [6.402, 6.288, 15.143], [7.897, 1.756, 21.27], [6.155, 9.59, 22.371], [7.778, 7.625, 15.485], [4.477, 4.424, 18.314], [6.15, 0.348, 20.788], [7.893, 5.633, 22.748], [7.902, 7.007, 21.275], [4.399, 0.381, 22.744], [2.643, 2.868, 20.991], [9.651, 0.347, 20.784], [2.638, 5.596, 20.792], [7.976, 4.234, 18.363], [6.989, 4.455, 15.938], [2.658, 7.35, 17.46], [2.624, 1.917, 16.973], [0.896, 5.629, 22.753], [2.654, 9.59, 22.376], [8.293, 10.218, 17.013], [9.644, 2.875, 20.982], [5.637, 3.565, 13.694], [1.765, 0.147, 15.365], [0.417, 1.183, 14.243], [1.537, 7.166, 12.059], [6.862, 0.064, 15.911], [0.504, 3.027, 12.253], [4.418, 2.929, 16.7], [6.953, 4.991, 10.026], [10.051, 2.641, 13.808], [4.312, 3.926, 14.95], [4.445, 10.396, 12.391], [3.2, 9.581, 14.637], [4.887, 9.561, 14.12], [1.285, 10.001, 17.385], [9.43, 4.718, 8.889], [5.423, 9.269, 15.937], [6.229, 0.45, 14.251]]}, "run_times": ["melt and quench of 2 cells with the learned potential PET-MAD, 64 runs (161 atoms): 2,930 to 5,419 s each on 4 vCPUs (AMD EPYC, Intel Xeon).", "r²SCAN relaxation, 127 runs (161 atoms): 95 to 744 s each on 16 vCPUs (AMD EPYC, Intel Xeon).", "HSE06 single point, 4 runs (161 atoms): 447 to 603 s each on 16 vCPUs (AMD EPYC, Intel Xeon)."]}